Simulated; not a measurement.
{"formula": "DyRhIn5", "space_group": "P4/mmm", "property": "electron–phonon coupling and superconductivity", "method": {"name": "Harmonic phonons and their coupling to the electrons by linear response in r²SCAN, without spin–orbit coupling, and then the isotropic Eliashberg equations, with an assumed μ* of 0.13, the conventional value (arXiv:cond-mat/9604124), which we take at the phonons' root mean square energy", "program": "our DFT code", "known_error": "In our tests on 39 superconductors it gave 0.3 to 5.5 times the measured transition temperature, and typically 1.3 times, on 20 its λ was typically 1.5 times the value inferred from experiment, and a few metals that hardly superconduct, or don't, got transitions of up to 12 K, but no crystal in those tests has 4f moments."}, "notes": ["The mesh of phonons stands for a supercell 12 Å wide. The electrons' smearing of 0.4 eV, with which the phonons were calculated, can hide a weak charge-density wave. For the sums over the Fermi surface, the phonons and their coupling were interpolated onto a much denser mesh.", "With an eighth of the points on the mesh for the Fermi surface, λ comes out within 1%. The full mesh's density of states is within 3% of the converged one. The phonons' own mesh wasn't refined. At q = (0, 0, 0.5), q = (0.5, 0, 0.5) and q = (0.5, 0.5, 0.5) in the reciprocal axes of the cell that is given, where a distortion would double the primitive cell, the phonons are merely interpolated, so an instability there could be missed.", "The 4f moments of Dy, which would break the pairs and could remove any transition, are left out.", "A transition temperature of zero means that none was found down to 0.1 K.", "The remaining notes are on the crystal's structure and ground state.", "Dy is calculated as trivalent, with its 4f electrons held in the core, so their moment and levels are left out. Its PAW file is pslibrary's, regenerated with an added f projector that was set by agreement with VASP."], "caution": "Some of these results are doubtful; see the notes after them.", "structure": {"cell": {"a": 4.623, "c": 7.429}, "sites": [["Dy", "1a", 0, 0, 0], ["Rh", "1b", 0, 0, 0.5], ["In", "1c", 0.5, 0.5, 0], ["In", "4i", 0, 0.5, 0.301]], "relaxed_in": "r²SCAN", "starting_structure": "a calculated one from the Materials Project"}, "values": {"electron_phonon_coupling_lambda": 0.31, "lambda_by_the_element_that_moves": {"Dy": 0.05, "Rh": 0.03, "In": 0.22}, "three_lowest_branches_share_of_lambda_percent": 21, "most_strongly_coupled_share_of_the_zone_that_gives_half_of_lambda_percent": 42, "superconducting_temperature_without_4f_moments_K": 0.0, "superconducting_temperature_at_other_mu_star_without_4f_moments_K": {"0.10": 0, "0.16": 0}, "superconducting_temperature_anisotropic_without_4f_moments_K": 0.0, "sommerfeld_coefficient_with_phonon_enhancement_mJ_per_K2_per_mol_of_formula_units": 6.7, "states_of_both_spins_at_fermi_level_per_eV_per_atom": 0.31, "plasma_energy_eV": 4.9, "root_mean_square_fermi_speed_1e6_m_per_s": 0.82, "coupling_weighted_logarithmic_mean_phonon_energy_meV": 11, "coupling_weighted_root_mean_square_phonon_energy_meV": 13, "lambda_times_mean_square_phonon_energy_meV2": 50, "phonon_energy_below_which_half_of_lambda_lies_meV": 11, "highest_phonon_energy_meV": 24}, "ground_state": {"method": "r²SCAN", "program": "our DFT code", "energy_above_hull_meV_per_atom": 0, "magnetic_order_without_4f_moments": "none"}, "notes_on_the_results": {"notes": ["The density of states is averaged over much less than 0.1 eV, and a mean over that range differs from it."]}, "run_times": {"this_property": ["Our DFT code, r²SCAN single point, 2 runs (7 atoms): 3 s (75 k-points) and 7 s (576 k-points) on 4 vCPUs (AMD EPYC).", "Our DFT code, r²SCAN relaxation (7 atoms, 256 k-points, 2 steps): 7 s on 4 vCPUs (AMD EPYC).", "Our DFT code, r²SCAN DFPT electron–phonon coupling with its ground state, Boltzmann resistivity and Eliashberg equations (7 atoms, 216 k-points, 8-point q-mesh, 4,096-point fine k- and q-mesh): 46 min on 16 vCPUs (Intel Xeon).", "Together these used 12 vCPU-hours."]}}